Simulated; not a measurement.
{"formula": "Fe2Pd7Pt2", "space_group": "P-1", "property": "orbital make-up of the electronic states", "method": {"name": "r²SCAN, with Löwdin's projections of the states", "program": "our DFT code", "known_error": "In our tests on 61 crystals, our DFT code and VASP agreed within 0.05 eV on a centre and 1 point on a share nine times in ten, but another choice of orbitals often changes a share by 10 to 60% of itself, and typically moves a centre by 0.1 eV, or by 0.3 for an early metal's d and 0.7 for a metal's p."}, "notes": ["Our DFT code projects the states on free atoms' orbitals, made orthogonal by Löwdin's method, and our own script averages over energy, so counts and shares are approximate.", "A shell's centre is the mean energy of the middle 80% of its filled states, over all its element's atoms, and its marks are the means around their 10% and 90% points. Its count includes its share of the bonds, so a formally empty shell has one too.", "Energies are from the Fermi level, and states are counted down to −12 eV. A shell may have gaps between its marks, so its centre is a mean and needn't be a level. Weight in a distant band can pull a mark far out, and the centre too.", "Densities of states are of both spins, and are converged to about 5%, except beside narrow peaks and in dips. Those at the Fermi level are averaged over about 0.1 eV, so beside a steep edge they take in its tail.", "The rest of the states lies in shells that aren't named, such as most elements' outer s, or in no orbital, as between the atoms. Most metals' empty p shells aren't projected on, so their neighbours' counts and shares take in part of that weight.", "These states are calculated without spin–orbit coupling, which would split Pt 5d.", "The remaining notes are on the crystal's structure and ground state.", "r²SCAN puts the magnetic metals Cr, Fe and Co too low in energy beside many of their compounds, so one that has been made can seem unstable, most of all where that element is among its competing phases.", "r²SCAN can give a metal moments that are too large, or that the real one lacks, and can choose the wrong order."], "structure": {"cell": {"a": 4.705, "b": 6.161, "c": 6.21, "alpha": 107.48, "beta": 104.99, "gamma": 98.45}, "sites": [["Fe", "2i", 0.1004, 0.8133, 0.3627], ["Pd", "1a", 0, 0, 0], ["Pd", "2i", 0.1864, 0.6294, 0.7242], ["Pd", "2i", 0.2677, 0.4534, 0.0924], ["Pd", "2i", 0.4461, 0.088, 0.8092], ["Pt", "2i", 0.3483, 0.2584, 0.453]], "relaxed_in": "r²SCAN", "starting_structure": "a calculated one from the Alexandria database"}, "values": {"filled_shells": {"Fe 3d": {"electrons_per_atom": 6.3, "centre_eV": -3.94, "lower_mark_eV": -5.6, "upper_mark_eV": -1.2}, "Pd 4d": {"electrons_per_atom": 9.3, "centre_eV": -2.82, "lower_mark_eV": -5.1, "upper_mark_eV": -0.8}, "Pt 5d": {"electrons_per_atom": 9.0, "centre_eV": -3.24, "lower_mark_eV": -5.4, "upper_mark_eV": -0.8}}, "states_at_the_fermi_level_per_eV_per_atom": 0.64, "mean_states_per_eV_per_atom_in_ranges_from_the_fermi_level": {"−1.5 to 0 eV": 1.34, "−0.3 to 0 eV": 0.78, "0 to 0.3 eV": 0.63, "0 to 1.5 eV": 0.75}, "shares_at_the_fermi_level_percent": {"Pd 4d": 53, "Fe 3d": 17, "Pt 5d": 15, "the rest": 15}, "states_at_the_fermi_level_per_eV_per_atom_of_its_element": {"Fe 3d": 0.6, "Pd 4d": 0.53, "Pt 5d": 0.53}}, "ground_state": {"method": "r²SCAN", "program": "our DFT code", "energy_above_hull_meV_per_atom": 15, "magnetic_order": "ferromagnetic"}, "notes_on_the_results": {"notes": ["Within 1.5 eV of the Fermi level the density of states, per eV and atom and averaged over about 0.1 eV, is highest (1.68) at the lower end of that range. Within 1.5 eV of the Fermi level it is lowest (0.40) at the upper end of that range."]}, "run_times": {"this_property": ["Our DFT code, r²SCAN single point with density of states (11 atoms, 336 k-points, 2,160-point k-mesh for the density of states, spin-polarised): 8.8 min on 16 vCPUs (AMD EPYC)."]}}